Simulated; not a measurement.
{"formula": "Ca3Ga2Sn4", "space_group": "C2/m", "property": "relaxed structure and formation energy", "method": {"name": "r²SCAN", "program": "dft", "known_error": "On alloys and other crystals with few anions or none in our tests, it missed measured formation enthalpies by 0.05 eV per atom and volumes by 1.5% on average. Its competing phases and elements may have used any of our builds. Put on one zero, their energies agreed within 0.13 meV per atom in nine of ten, but about one magnetic run in fifty ended in another state."}, "notes": ["The values with spin–orbit coupling rest on a further run, with no atom moved. All the others leave it out.", "The hull is built from a list of measured and predicted phases of these elements, in the same method. Most of those were relaxed by a learned potential and then loosely by DFT, which in a few left the potential's cell as it was.", "The states at the Fermi level are averaged over about 0.1 eV.", "A label such as Ca1 counts that element's sites, in the structure's order.", "The formation energy is relative to fcc Ca, α-Ga and grey Sn.", "Our list of phases has no other structure of this formula, so none was compared.", "r²SCAN puts grey tin, the reference for Sn, about 0.1 eV per atom too far below white tin, the metal (against the real difference in Mehl et al., arXiv:2010.07168). So a metal's formation energy can be about 0.1 eV too high for each Sn atom, as our fit to measured intermetallics also finds, with a wide scatter. That changes its energy above the hull only where elemental Sn is a competing phase."], "structure": {"cell": {"a": 16.647, "b": 4.418, "c": 7.196, "beta": 110.79}, "sites": [["Ca", "2a", 0, 0, 0], ["Ca", "4i", 0.1397, 0, 0.6099], ["Ga", "4i", 0.3412, 0, 0.0408], ["Sn", "4i", 0.2057, 0, 0.2033], ["Sn", "4i", 0.4927, 0, 0.6862]], "relaxed_in": "r²SCAN", "before_relaxation": {"source": "a calculated one from the Alexandria database", "space_group": "C2/m", "cell": {"a": 16.475, "b": 4.511, "c": 7.128, "beta": 110.66}, "sites": [["Ca", "2a", 0, 0, 0], ["Ca", "4i", 0.137, 0, 0.6242], ["Ga", "4i", 0.343, 0, 0.0321], ["Sn", "4i", 0.2073, 0, 0.2161], ["Sn", "4i", 0.4855, 0, 0.6845]]}}, "values": {"formation_energy_eV_per_atom": -0.483, "energy_above_hull_meV_per_atom": 97, "cohesive_energy_eV_per_atom": 3.26, "band_gap_eV": 0.0, "states_at_fermi_level_per_eV_per_atom": 0.36, "unenhanced_sommerfeld_coefficient_mJ_per_K2_per_mol_of_atoms": 0.86, "density_g_per_cm3": 4.93, "volume_Å3_per_atom": 27.49, "magnetic_order": "none", "formation_energy_with_spin_orbit_eV_per_atom": -0.486, "band_gap_with_spin_orbit_eV": 0.0, "states_at_fermi_level_with_spin_orbit_per_eV_per_atom": 0.37, "dimensions_of_bonding": 3, "is_polar": false, "nearest_neighbours_Å": {"Ga–Sn": 2.76, "Ca–Sn": 3.13, "Ca–Ga": 3.28}, "neighbours": {"Ca1": "6 Sn (4 at 3.13 and 2 at 3.21 Å) and 4 Ga at 3.54 Å", "Ca2": "3 Ga (2 at 3.28 and 1 at 3.67 Å) and 7 Sn at 3.29 to 3.48 Å [1 more Sn at 4.01 Å]", "Ga": "4 Sn (2 at 2.76, 1 at 2.77 and 1 at 2.89 Å), 5 Ca (2 at 3.28, 2 at 3.54 and 1 at 3.67 Å) and 2 Ga at 3.63 Å", "Sn1": "3 Ga (2 at 2.76 and 1 at 2.89 Å) and 4 Ca (1 at 3.21, 2 at 3.29 and 1 at 3.47 Å) [1 more Ca at 4.01 Å]", "Sn2": "1 Ga at 2.77 Å, 1 Sn at 2.77 Å (Ga–Sn–Sn 106°) and 6 Ca (2 at 3.13, 2 at 3.31 and 2 at 3.48 Å)"}, "lowest_mixture_of_other_formulas": [{"formula": "CaGaSn", "space_group": "P6_3/mmc", "share_of_atoms": 0.667, "formation_energy_eV_per_atom": -0.595, "structure_is_from": "the Materials Project"}, {"formula": "CaSn2", "space_group": "R-3m", "share_of_atoms": 0.333, "formation_energy_eV_per_atom": -0.548, "structure_is_by_analogy": true}], "energy_above_that_mixture_meV_per_atom": 97}, "notes_on_the_results": {"notes": ["DFT reaches this structure both by itself and after a learned potential has taken the relaxation's first steps. No distortion of lower symmetry was looked for, except any that an order of spins or orbitals brings, so the crystal may be unstable against one.", "No moments survive from a start with parallel spins."]}, "run_times": {"relaxation_and_ground_state": ["The learned potential PET-MAD, first guess at the structure, which DFT may not use (9 atoms): 14 s on 4 vCPUs (AMD EPYC).", "r²SCAN single point, 3 runs (9 atoms): from 21 s (135 k-points, light settings) to 25 s (48 k-points, spin-polarised) on 4 vCPUs (Intel Xeon), summing to 70 s.", "r²SCAN single point, 2 runs (9 atoms): 14 s (135 k-points, spin-polarised, light settings) and 23 s (384 k-points) on 16 vCPUs (Intel Xeon).", "r²SCAN relaxation, 2 runs (9 atoms): 10 s (64 k-points, 5 steps) and 15 s (160 k-points, 7 steps) on 16 vCPUs (Intel Xeon).", "r²SCAN single point with band energies (9 atoms, 200 k-points, bands at 282 k-points): 25 s on 16 vCPUs (Intel Xeon).", "r²SCAN single point with density of states (9 atoms, 80 k-points, 640-point k-mesh for the density of states): 20 s on 16 vCPUs (Intel Xeon).", "r²SCAN+SOC single point with density of states (9 atoms, 80 k-points, 640-point k-mesh for the density of states): 55 s on 16 vCPUs (Intel Xeon).", "Together these used 49 vCPU-minutes."]}}